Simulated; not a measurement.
{"formula": "Ga7BN8", "space_group": "Cm", "property": "point defect", "of": {"defect": "Cr on Ga's site", "site": ["Ga", "4b", 0.3446, 0.2446, 0.1737]}, "method": {"name": "HSE06 supercell at one k-point, with the atoms relaxed from where r²SCAN left them after a search in PBEsol, and corrected for its size, with r²SCAN's changes of energy in a larger supercell of 128 atoms", "program": "VASP 6.6.1, with our DFT code for the band gap and the permittivities, and pydefect 0.10.1 for the correction", "known_error": "Twelve levels of V to Ni in five semiconductors, none an oxide or halide, lay 0.2 eV too near the valence band on average and up to 0.75; those tests had no larger supercell and no relaxation in the hybrid."}, "notes": ["Where Cr has a partly filled d or f shell, its levels are less sure, since its starting structures and spins are r²SCAN's, and a hybrid too can misplace such a shell.", "Only the nearest neighbours are listed, so longer bonds may be left out. An element's sites are numbered in the order in which the structure lists them.", "The remaining notes are on the crystal's structure and ground state.", "The gap in r²SCAN is typically 20 to 30% too narrow, by our tests."], "caution": "Some of these results are doubtful; see the notes after them.", "structure": {"cell": {"a": 10.127, "b": 6.215, "c": 7.377, "beta": 133.1}, "sites": [["Ga", "2a", 0, 0, 0], ["Ga", "2a", 0.0972, 0, 0.6761], ["Ga", "2a", 0.5184, 0, 0.0025], ["Ga", "4b", 0.2661, 0.2506, 0.5136], ["Ga", "4b", 0.3446, 0.2446, 0.1737], ["B", "2a", 0.5934, 0, 0.6744], ["N", "2a", 0.3287, 0, 0.0038], ["N", "2a", 0.4301, 0, 0.6711], ["N", "2a", 0.792, 0, 0.9683], ["N", "2a", 0.9101, 0, 0.6752], ["N", "4b", 0.0777, 0.2775, 0.5267], ["N", "4b", 0.1548, 0.2452, 0.1754]], "relaxed_in": "r²SCAN", "starting_structure": "an ordered model of a disordered alloy, made by putting other elements into a structure from the Materials Project or the Crystallography Open Database and relaxing it with the learned potential PET-OMat"}, "values": {"host_band_gap_eV": 3.43, "stable_charges": [2, 1, 0, -1], "transition_levels": [{"charges": "+2/+1", "above_valence_band_eV": 0.49, "below_conduction_band_eV": 2.94}, {"charges": "+1/0", "above_valence_band_eV": 1.54, "below_conduction_band_eV": 1.88}, {"charges": "0/-1", "above_valence_band_eV": 2.93, "below_conduction_band_eV": 0.5}], "capture_of_a_carrier": {"charge_before": 1, "captures": "electron", "zero_phonon_line_eV": 1.88, "relaxation_energy_eV": 0.87, "mean_phonon_energy_meV": 79, "huang_rhys_factor": 11.0, "classical_barrier_to_nonradiative_capture_eV": 0.29, "emission_peak_if_radiative_eV": 1.01, "emission_width_at_300_K_eV": 0.65}}, "ground_state": {"method": "r²SCAN", "program": "our DFT code", "energy_above_hull_meV_per_atom": 136, "magnetic_order": "none"}, "notes_on_the_results": {"notes": ["Charges from +3 to −3 were calculated, in a supercell of 64 atoms whose images lie 9.6 Å apart. There, at one mean-value k-point, away from Γ, VASP relaxed 142 defect structures with PBEsol, and then, with r²SCAN, the best at each charge that the defect held. A relaxation stops, often at its first step in the second functional, once it is predicted to gain under 4 meV more in the first or 8 meV in the second, and that gain is counted. One that runs out of steps may have up to 50 meV left. The size correction (after Kumagai and Oba) uses a static permittivity of 10.2 to 10.7 by axis. Each of three sites of Ga had its own search through the charges. The numbers here are for the site Ga5, on which the defect costs least in r²SCAN, to within 0.05 eV, at a charge of 0. Of the five sites that Ga has, only three were calculated.", "VASP then relaxed the perfect cell and seven of the defect's structures in HSE06, on the same lattice. The perfect cell's atoms moved by up to 0.01 Å, which gained 0.00 eV, and the defect's structures were given the same moves beforehand. The valence-band top is the perfect cell's highest level, moved by r²SCAN's step from its k-point to the true top. The gap of 3.43 eV is HSE06's by our DFT code on r²SCAN's structure, plus the 0.03 eV by which relaxing widened it at the cell's k-point.", "With r²SCAN, VASP also relaxed the states that are stable or nearly so in a larger supercell, of 128 atoms whose images lie 11.9 Å apart, and corrected them likewise. That changed their energies by +0.39 eV at +3, +0.38 eV at +2, +0.12 eV at +1, +0.07 eV at 0, +0.11 eV at −1 and +0.30 eV at −2. HSE06 wasn't run in that cell, and its energies at those charges are given the same changes. A still larger cell might move a level by up to as much again, either way.", "As the Fermi level rises through the gap, the defect's charge goes from +2 to +1, then 0, then −1. (+2/+1) lies 0.49 eV above the valence-band top and 2.94 eV below the conduction-band bottom. (+1/0) lies 1.54 eV above the valence-band top and 1.88 eV below the conduction-band bottom. (0/−1) lies 2.93 eV above the valence-band top and 0.50 eV below the conduction-band bottom.", "Counting from the valence-band top, the study from r²SCAN's energies, in HSE06's gap of 3.40 eV on r²SCAN's structure, has (+3/+2) at 0.37 eV; (+2/+1) at 0.80 eV; (+1/0) at 1.89 eV; (0/−1) at 3.03 eV.", "At a charge of +2, with one unpaired electron and 81% of the atoms' spin on one Cr, it has 4 N at 1.72 to 1.83 Å, where Ga had 4 N at 1.90 to 2.00 Å. At a charge of +1, with two unpaired electrons and 87% of the atoms' spin on one Cr, it has 4 N at 1.83 to 1.92 Å, where Ga had 4 N at 1.90 to 2.00 Å. At a charge of 0, with three unpaired electrons and 93% of the atoms' spin on one Cr, it has 4 N at 1.91 to 2.01 Å, where Ga had 4 N at 1.90 to 2.00 Å. At a charge of −1, with four unpaired electrons and 93% of the atoms' spin on one Cr, it has 4 N at 2.02 to 2.10 Å, where Ga had 4 N at 1.90 to 2.00 Å.", "The defect's own relaxation in HSE06 gained 0.05 eV at +3, 0.04 eV at +2, 0.01 eV at +1, 0.01 eV at 0, 0.07 eV at −1, 0.03 eV at −2 and 0.04 eV at −3.", "At a charge of +1 the defect can capture an electron from the conduction-band bottom, which frees 1.88 eV. The atoms then move, by 1.4 amu^½ Å in mass-weighted distance, and give 0.87 eV to phonons, so the emission peaks at 1.01 eV. Of that relaxation, 0.19 eV is the correction for the cell's size, mostly for the ions' polarisation beyond it. The motion and its forces are only those within the cell. By the forces that set off that motion, the phonons' mean energy is 79 meV, and so the Huang–Rhys factor is 11. That makes the band 0.62 eV wide at half its height in the cold, and 0.65 eV at 300 K. The two states' parabolas cross 0.29 eV up, which is the classical barrier to capture without light. Any error in HSE06's gap passes into these energies. Stiff modes rule the phonons' mean energy, so the Huang–Rhys factor is a lower bound. This isn't the light of a transition within Cr's own d or f shells, which wasn't calculated. In our one test, HSE06 put the emission of C in GaN 0.6 eV too low.", "The levels on the other sites are only for information, and are from r²SCAN's energies in the first supercell, counted from HSE06's valence-band top. On Ga4 it costs 0.06 eV less in mid-gap, and has (+3/+2) at 0.17 eV; (+2/+1) at 1.19 eV; (+1/0) at 2.13 eV; (0/−1) at 3.02 eV. On Ga3 it costs 0.20 eV less in mid-gap, and has (+2/+1) at 0.37 eV; (+1/0) at 2.45 eV.", "HSE06 often makes so wide a gap too narrow, by a few tenths of an eV or, in the widest, by over 2 eV, so levels may lie further from one edge or both than is given, and one just inside the true gap may be missed."]}, "run_times": {"this_property": ["Our DFT code, r²SCAN single point (16 atoms, 63 k-points): 9 s on 4 vCPUs (AMD EPYC 9R45).", "Our DFT code, HSE06 single point with band energies (16 atoms, 63 k-points, bands at 2 k-points): 90 s on 16 vCPUs (AMD EPYC).", "Our DFT code, r²SCAN single point with band energies (16 atoms, 108 k-points, bands at 4 k-points): 35 s on 4 vCPUs (Intel Xeon).", "Our DFT code, r²SCAN DFPT Γ-point phonons, permittivity and Born charges with their ground state (16 atoms, 100 k-points, further k-points of its own for the field's response): 64 s on 16 vCPUs (AMD EPYC).", "pydefect, finite-size charge corrections, 161 runs: 2 to 4 s each on 4 vCPUs, summing to 5.6 min.", "Its runs, timed or not, include those on the perfect crystal, and the semilocal search for the defect's structures."]}}